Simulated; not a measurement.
{"formula": "MnCr2GeSe6", "space_group": "R3", "property": "infrared spectrum", "method": {"name": "r²SCAN+U (U = 1 eV on Cr and 1.7 eV on Mn), from the harmonic vibrations at Γ and the Born charges, with those charges from Berry phases, and with the electronic permittivity in HSE06", "program": "dft", "known_error": "In our tests of r²SCAN on 200 measured infrared and Raman lines of 41 crystals, half of the frequencies were within 1.6% and nine in ten within 7%, soft ones worst, but no intensity was compared with a measurement; none of those tests was on a magnet or was in r²SCAN+U."}, "notes": ["By symmetry, the optical modes are 9A + 9E, seen in both Raman and infrared spectra.", "Only a few kinds of bond are examined in naming a mode's motion, so it may also stretch others.", "The lines are at their harmonic, transverse frequencies. Stability away from Γ wasn't calculated. Intensities are areas, averaged over directions and for a mole of the formula as it's written. A relative one has the largest as 100. Brackets give the direction of the field that is absorbed. Only the main shares of the kinetic energy are given.", "The remaining notes are on the crystal's structure and ground state.", "r²SCAN can choose the wrong magnetic order, or give one to a crystal that really has none."], "caution": "The crystal's structure or ground state is in some doubt; see the notes after the results.", "structure": {"cell": {"a": 6.452, "c": 17.436}, "sites": [["Mn", "3a", 0, 0, 0], ["Cr", "3a", 0, 0, 0.1937], ["Cr", "3a", 0, 0, 0.6927], ["Ge", "3a", 0, 0, 0.5009], ["Se", "9b", 0.032, 0.6782, 0.2659], ["Se", "9b", 0.0277, 0.3552, 0.7666]], "relaxed_in": "r²SCAN", "starting_structure": "a calculated one from the Alexandria database"}, "values": {"infrared_active_lines": 18, "strongest_line_cm-1": 258, "its_intensity_km_per_mol": 722, "total_intensity_km_per_mol": 2674, "highest_polar_longitudinal_frequency_cm-1": 272, "lines": [{"frequency_cm-1": 94, "symmetry": "E (⊥ c)", "relative_intensity": 18, "raman_active": true, "kinetic_energy": "Se 73%, Mn 16%"}, {"frequency_cm-1": 96, "symmetry": "A (∥ c)", "relative_intensity": 0, "raman_active": true, "kinetic_energy": "Se 50%, Mn 37%"}, {"frequency_cm-1": 104, "symmetry": "A (∥ c)", "relative_intensity": 26, "raman_active": true, "kinetic_energy": "Se 40%, Ge 37%"}, {"frequency_cm-1": 110, "symmetry": "E (⊥ c)", "relative_intensity": 13, "raman_active": true, "kinetic_energy": "Se 61%, Ge 22%"}, {"frequency_cm-1": 125, "symmetry": "A (∥ c)", "relative_intensity": 1, "raman_active": true, "kinetic_energy": "Se 92%"}, {"frequency_cm-1": 138, "symmetry": "E (⊥ c)", "relative_intensity": 2, "raman_active": true, "kinetic_energy": "Se 79%"}, {"frequency_cm-1": 150, "symmetry": "E (⊥ c)", "relative_intensity": 15, "raman_active": true, "kinetic_energy": "Se 75%"}, {"frequency_cm-1": 170, "symmetry": "A (∥ c)", "relative_intensity": 9, "raman_active": true, "kinetic_energy": "Se 66%, Ge 21%", "motion": "stretches Ge–Se"}, {"frequency_cm-1": 170, "symmetry": "E (⊥ c)", "relative_intensity": 5, "raman_active": true, "kinetic_energy": "Se 82%", "motion": "stretches Cr–Se"}, {"frequency_cm-1": 172, "symmetry": "A (∥ c)", "relative_intensity": 4, "raman_active": true, "kinetic_energy": "Se 89%"}, {"frequency_cm-1": 187, "symmetry": "A (∥ c)", "relative_intensity": 48, "raman_active": true, "kinetic_energy": "Se 68%, Mn 24%"}, {"frequency_cm-1": 193, "symmetry": "E (⊥ c)", "relative_intensity": 16, "raman_active": true, "kinetic_energy": "Se 62%, Ge 28%", "motion": "stretches Ge–Se"}, {"frequency_cm-1": 196, "symmetry": "A (∥ c)", "relative_intensity": 0, "raman_active": true, "kinetic_energy": "Se 88%"}, {"frequency_cm-1": 207, "symmetry": "E (⊥ c)", "relative_intensity": 42, "raman_active": true, "kinetic_energy": "Se 43%, Mn 37%"}, {"frequency_cm-1": 234, "symmetry": "E (⊥ c)", "relative_intensity": 7, "raman_active": true, "kinetic_energy": "Cr 62%, Se 29%", "motion": "stretches Cr–Se"}, {"frequency_cm-1": 236, "symmetry": "A (∥ c)", "relative_intensity": 57, "raman_active": true, "kinetic_energy": "Cr 65%, Se 35%", "motion": "stretches Cr–Se"}, {"frequency_cm-1": 245, "symmetry": "A (∥ c)", "relative_intensity": 5, "raman_active": true, "kinetic_energy": "Cr 80%", "motion": "stretches Cr–Se"}, {"frequency_cm-1": 258, "symmetry": "E (⊥ c)", "relative_intensity": 100, "raman_active": true, "kinetic_energy": "Cr 71%, Se 28%", "motion": "stretches Cr–Se"}]}, "ground_state": {"method": "r²SCAN", "program": "dft", "energy_above_hull_meV_per_atom": 125, "magnetic_order": "antiferromagnetic", "kind_of_order_is_decided_in_this_method": false}, "notes_on_the_results": {"notes": ["In r²SCAN the gap is under 0.3 eV, so the crystal was relaxed again in r²SCAN+U, with a U of 1 eV on Cr and 1.7 eV on Mn. These results are for that crystal, and the structure that is given is the one from which it began. The new cell is 1.6% larger, and its gap on the k-mesh is 0.56 eV. In our tests HSE06's electronic permittivity was 5% below the measured one in MnO, and 7 to 25% below PBEsol+U's in four oxides.", "The Born charges, as means over directions and each element's atoms, are 2.67 for Mn, 2.12 for Cr, 4.39 for Ge and −1.89 for Se. A line's dipole needn't follow from the mean Born charges, since their principal values run from 1.80 to 2.91 for Cr and from −3.41 to −0.95 for Se.", "The remaining notes are on the crystal's structure and ground state.", "Against the structure on which the magnetic orders were first compared, the lowest one's relaxation shifts atoms by up to 0.07 Å.", "Calculated moments can open a gap as narrow as this crystal's in one that is really a metal, as r²SCAN's do in TaSe₂, though a real gap may also be wider."]}, "run_times": {"this_property": ["r²SCAN+U single point, 6 runs (20 atoms, 32 k-points, spin-polarised): 49 s to 1.7 min each on 4 vCPUs (Intel Xeon), summing to 8.2 min.", "r²SCAN+U single point, 2 runs (20 atoms, spin-polarised): 21 s (108 k-points) and 29 s (128 k-points) on 16 vCPUs (Intel Xeon).", "r²SCAN+U search for the lowest filling of the orbitals (20 atoms, 16 k-points, spin-polarised, light settings): 3.1 min on 4 vCPUs (Intel Xeon).", "r²SCAN+U relaxation (20 atoms, 49 k-points, spin-polarised, 6 steps): 33 s on 16 vCPUs (Intel Xeon).", "r²SCAN+U single point with band energies, 3 runs (20 atoms, 108 k-points, spin-polarised): from 62 s (bands at 37 k-points) to 76 s (bands at 70 k-points) on 16 vCPUs (Intel Xeon), summing to 3.5 min.", "r²SCAN+U finite-difference Γ-point phonons with their ground state (20 atoms, 108 k-points, spin-polarised): 23 min on 16 vCPUs (Intel Xeon).", "r²SCAN+U single point with Berry-phase polarisation, 21 runs (20 atoms, 6×6×6 k-mesh, spin-polarised): 85 s to 14 min each on 16 vCPUs, summing to 2.1 h.", "HSE06 single point (20 atoms, 25 k-points, spin-polarised): 86 s on 16 vCPUs (Intel Xeon).", "HSE06 DFPT permittivity and Born charges with their ground state (20 atoms, 25 k-points, further k-points of its own for the field's response, spin-polarised): 38 min on 32 vCPUs (Intel Xeon).", "Together these used 63 vCPU-hours."]}}